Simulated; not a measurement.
{"formula": "MgNbF6", "space_group": "C2/m", "property": "band gap and magnetic moments under pressure", "method": {"name": "r²SCAN, from cells of slightly less and more volume with the shape and atoms relaxed, at 0 K", "program": "dft", "known_error": "In our tests of r²SCAN on nine mostly stiff crystals without moments, the gap's dE/d ln V was on average 1.0 eV from the measured one and its dE/dP 7 meV per GPa, though a soft crystal's error per GPa can be many times that, and those tests say nothing of a magnet's slopes."}, "notes": ["The remaining notes are on the crystal's structure and ground state.", "r²SCAN can choose the wrong magnetic order, or give one to a crystal that really has none."], "caution": "Some of these results are doubtful; see the notes after them.", "values": {"gap_slope_with_pressure_meV_per_GPa": 52.8, "gap_slope_with_log_volume_eV": -0.97, "least_direct_gap_slope_with_log_volume_eV": null, "log_moment_slope_with_log_volume": 0.0, "hydrostatic_bulk_modulus_GPa": 18.4}, "structure": {"cell": {"a": 9.07, "b": 5.698, "c": 5.331, "beta": 122.88}, "sites": [["Mg", "2a", 0, 0, 0], ["Nb", "2d", 0, 0.5, 0.5], ["F", "4i", 0.252, 0, 0.1492], ["F", "8j", 0.0427, 0.2465, 0.2945]], "relaxed_in": "r²SCAN", "starting_structure": "a calculated one, made by putting other elements into a structure from the Materials Project or the Crystallography Open Database and relaxing it with the learned potential PET-OMat"}, "ground_state": {"method": "r²SCAN", "program": "dft", "energy_above_hull_meV_per_atom": 11, "band_gap_eV": 0.77, "magnetic_order": "ferromagnetic", "kind_of_order_is_decided_in_this_method": false}, "notes_on_the_results": {"notes": ["With 2% less and more volume (steps of 0.02 in ln V), and the shape and atoms relaxed, in the same magnetic order, the pressure changes by +0.41 and −0.33 GPa, which is a bulk modulus of 18.4 GPa. Each 1% of volume changes a by 0.52%, b by 0.04% and c by 0.49%, and the angles too.", "The r²SCAN gap changes by +16 meV when squeezed and by −23 meV when stretched, so dE/d ln V is −0.97 eV and dE/dP is 52.8 meV per GPa.", "The least direct gap changes by +29 meV when squeezed and by −41 meV when stretched. Those make no single slope. The squeezed side alone gives a dE/d ln V of −1.47 eV and the stretched side −2.06, and neither counts as a result.", "The integral of the spin density's size, which is 0.13 μB per atom, changes by 0.00% when squeezed and by +0.01% when stretched, so d ln m/d ln V is 0.00. The net moment doesn't change.", "Its elastic constants didn't settle whether the structure is mechanically stable, and these results are for it with its symmetry kept.", "A slope of under 1 eV in the volume is within the method's error, so even its sign is unsure.", "The remaining notes are on the crystal's structure and ground state.", "The crystal's relaxation began in space group Fm-3m with 8 atoms in the primitive cell, and didn't keep that symmetry.", "The magnetic order is undecided, since the lowest states are too close to rank with confidence.", "Without a U, the gap in r²SCAN of a compound with moments on an open d shell can be several times too narrow."]}, "run_times": {"this_property": ["r²SCAN relaxation in a fixed cell, 9 runs (32 atoms, 96 k-points, spin-polarised): from 30 s (1 step) to 1.9 min (6 steps) on 16 vCPUs (AMD EPYC), summing to 12 min.", "r²SCAN single point, 3 runs (8 atoms, 7×7×7 k-mesh, spin-polarised): 9 to 10 s each on 16 vCPUs (AMD EPYC), summing to 28 s.", "r²SCAN single point with band energies, 3 runs (8 atoms, 7×7×7 k-mesh, spin-polarised): from 9 s to 11 s (both of those: bands at 77 k-points) on 16 vCPUs (AMD EPYC), summing to 31 s.", "Together these used 3.5 vCPU-hours."]}}